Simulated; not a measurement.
{"formula": "Pd6Cu5Te", "space_group": "Immm", "property": "electric field gradients and quadrupole couplings", "method": {"name": "r²SCAN", "program": "dft", "known_error": "In our tests on 74 crystals, 83 quadrupole couplings of various elements lay typically 10% from the measured ones, and within 25% four times in five, though small ones can be far off."}, "notes": ["Spin–orbit coupling is left out, which can move the gradients at and beside Te. In our tests it moved some heavy elements' by next to nothing, and Bi's in Bi₂Se₃ by over half."], "caution": "Some of these results are doubtful; see the notes after them.", "values": {"sites": null}, "structure": {"cell": {"a": 4.062, "b": 6.839, "c": 12.179}, "sites": [["Pd", "4g", 0, 0.2351, 0], ["Pd", "8l", 0, 0.2534, 0.3329], ["Cu", "2b", 0, 0.5, 0.5], ["Cu", "4i", 0, 0, 0.1707], ["Cu", "4j", 0.5, 0, 0.3233], ["Te", "2c", 0.5, 0.5, 0]], "relaxed_in": "r²SCAN", "starting_structure": "a calculated one from the Alexandria database"}, "ground_state": {"method": "r²SCAN", "program": "dft", "energy_above_hull_meV_per_atom": 23, "magnetic_order": "none"}, "notes_on_the_results": {"notes": ["The gradients are for atoms at rest. Vzz is the tensor's principal value of largest size, in 10²¹ V/m², and η its asymmetry. C_Q is the size of eQVzz/h, for ⁶³Cu, which has spin 3/2 and Q = −220 mb (Stone, IAEA, INDC(NDS)-0833, 2021). A site's number counts its element's sites in the structure's order. None is given as a value, since a gradient at Cu didn't settle.", "At Cu1, Vzz = +1.75 along b and η = 0.38, so ⁶³Cu has C_Q = 9.28 MHz and its NQR line at 4.75 MHz. A coarser mesh of k-points changes it by 5%.", "The gradient at Cu2 didn't settle, since its Vzz of about +0.10 changes by 0.06 on a coarser mesh of k-points.", "At Cu3, Vzz = −1.98 along b and η = 0.90, so ⁶³Cu has C_Q = 10.5 MHz and its NQR line at 5.92 MHz.", "By Löwdin's projections, Cu1's d orbitals hold 9.78 electrons, and dxy + dx²−y² − (dxz + dyz)/2 − dz² is +0.01, with z along the axis of Vzz; Cu3's d orbitals hold 9.80 electrons, and dxy + dx²−y² − (dxz + dyz)/2 − dz² is 0.00, with z along the axis of Vzz. These counts move charge from anions to cations, so they compare only between sites with like neighbours, and to about 0.03 electron. A positive imbalance makes Vzz more positive, but uneven p orbitals, which aren't counted, often outweigh it.", "Vzz at other sites: Pd1 −4.39, Pd2 +4.95, Te −5.89.", "At another element's site that isn't called unsure, a coarser mesh of k-points may change the gradient by up to a quarter, or by 0.04 × 10²¹ V/m² where it is small."]}, "run_times": {"this_property": ["r²SCAN single point with electric field gradients (12 atoms, 1,152 k-points): 27 s on 16 vCPUs (AMD EPYC).", "r²SCAN single point with electric field gradients (12 atoms, 480 k-points): 42 s on 4 vCPUs (AMD EPYC).", "r²SCAN single point (12 atoms, 480 k-points): 77 s on 4 vCPUs (AMD EPYC).", "Together these used 15 vCPU-minutes."]}}